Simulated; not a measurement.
{"formula": "CaNi2(O2)(PO4)2", "space_group": "Fddd", "property": "lattice thermal conductivity", "of": {"temperature_K": 300}, "method": {"name": "harmonic phonons by finite displacements in r²SCAN+U", "program": "Our DFT code for the forces and phonopy 4.13 for the interpolation, with our own scripts for the force constants and sums", "known_error": "In our tests of r²SCAN, 11 of 136 crystals with a measured structure had an imaginary mode, and in 7 crystals whose lowest mode was at 20i to 73i cm⁻¹, VASP's lay within 9 cm⁻¹ of it."}, "notes": ["Its magnetic state has less symmetry than its space group, as has any distortion that comes with it, which can split modes, and where it makes two kinds of one named point, the softer is listed.", "The electrons are smeared by 0.15 eV, which weakens any anomaly that comes from the Fermi surface.", "r²SCAN can invent an imaginary mode in a magnetic metal: in our test it gave a stable ferromagnet (hcp Co) a large one, in two programs.", "The k-points can move a metal's low modes far: in our tests a denser mesh raised one by half in one metal, and made a large imaginary one real in another.", "The remaining notes are on the crystal's structure and ground state.", "r²SCAN+U can choose the wrong magnetic order, or give one to a crystal that really has none."], "caution": "Some of these results are doubtful; see the notes after them.", "structure": {"origin_choice": 2, "cell": {"a": 6.968, "b": 12.613, "c": 14.9}, "sites": [["Ca", "8a", 0.125, 0.125, 0.125], ["Ni", "16d", 0.5, 0.5, 0.5], ["P", "16g", 0.125, 0.125, 0.3317], ["O", "16g", 0.125, 0.125, 0.5823], ["O", "32h", 0.0494, 0.362, 0.5192], ["O", "32h", 0.0991, 0.026, 0.8593]], "relaxed_in": "r²SCAN+U (U = 2.4 eV on Ni)", "starting_structure": "a calculated one from the Alexandria database"}, "values": {"conductivity_W_per_m_K": null}, "ground_state": {"method": "r²SCAN+U", "program": "our DFT code", "energy_above_hull_meV_per_atom": 53, "magnetic_order": "ferrimagnetic"}, "notes_on_the_results": {"notes": ["No conductivity was calculated, since the Boltzmann equation needs every phonon to be real.", "The imaginary modes weren't calculated again with more k-points, although too few can make one where the bands are steep.", "There are imaginary modes at 2 of the 6 wavevectors that were calculated. The lowest calculated mode is 108i cm⁻¹ at Γ. It has 94% of its kinetic energy on Ni. Ni moves furthest. So the crystal, as calculated, would distort at 0 K, unless zero-point motion prevents it. Heat can make such a structure stable, which harmonic phonons can't show.", "The remaining notes are on the crystal's structure and ground state.", "The crystal holds O₂ or O₃ units that are hardly reduced. They gain from oxygen's fitted energy without having reacted, so it looks more stable than it is.", "In its magnetic order, a distortion strains the crystal by up to 0.7% and shifts atoms by up to 0.02 Å, which is averaged out in the structure that is given.", "The ground state's Fermi level lies about 0.5 eV below a gap of about 0.5 eV, with 2 holes between them for every 30 atoms. The crystal's O₂ or O₃ groups have unpaired electrons, which r²SCAN+U spreads into a band. The superoxides of K, Rb and Cs are really insulators (Kováčik et al., 2012, arXiv:1206.1423), and this crystal may well be one too."]}, "run_times": {"this_property": ["Our DFT code, r²SCAN+U single point, 218 runs (spin-polarised): from 43 s (30 atoms, 128 k-points) to 4.0 min (60 atoms, 64 k-points) on 16 vCPUs, summing to 7.7 h.", "phonopy, phonon spectrum and thermal properties from given force constants (30 atoms): 4 s on 4 vCPUs (AMD EPYC).", "phonopy, phonon density of states from given force constants (30 atoms): 2 s on 4 vCPUs (AMD EPYC).", "Together these used 123 vCPU-hours."]}}